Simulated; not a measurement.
{"formula": "La2Ni4PdP3", "space_group": "P-4m2", "property": "plasma frequency and Fermi velocity", "method": {"name": "r²SCAN", "program": "The DFT code and BoltzTraP2 26.3.1", "known_error": "In our tests on 28 metals, its plasma frequencies missed the measured ones by 13% in the median and were mostly too high, most of all in the magnets Fe and FeSn, at 1.7 and 2.6 times the measured."}, "notes": ["BoltzTraP2 interpolated the bands from 840 irreducible k-points. The sums over the Fermi surface are at 300 K, without spin–orbit coupling. The plasma frequency is Drude's, unscreened. All electrons are taken to have one mean free path λ, which isn't calculated. Correlations that make electrons heavier are left out."], "values": {"plasma_frequency_eV": 3.15, "rms_fermi_velocity_1e5_m_per_s": 3.02, "resistivity_times_mean_free_path_1e-16_ohm_m2": 16.2, "lowest_plasma_frequency_eV": 1.8, "highest_plasma_frequency_eV": 3.64, "resistivity_times_mean_free_path_along_best_axis_1e-16_ohm_m2": 12.4, "resistivity_times_mean_free_path_along_worst_axis_1e-16_ohm_m2": 40.6}, "structure": {"cell": {"a": 4.063, "c": 9.546}, "sites": [["La", "2g", 0, 0.5, 0.2479], ["Ni", "1a", 0, 0, 0], ["Ni", "1b", 0.5, 0.5, 0], ["Ni", "2g", 0, 0.5, 0.64], ["Pd", "1c", 0.5, 0.5, 0.5], ["P", "1d", 0, 0, 0.5], ["P", "2g", 0, 0.5, 0.877]], "relaxed_in": "r²SCAN", "starting_structure": "a calculated one from the Alexandria database"}, "ground_state": {"method": "r²SCAN", "program": "dft", "energy_above_hull_meV_per_atom": 101, "magnetic_order": "none"}, "notes_on_the_results": {"notes": ["The plasma frequency is 3.64 eV in the ab plane and 1.80 along c, with a root mean square of 3.15. On their own k-mesh, these sums have 0.66 states per eV and atom at the Fermi level.", "The resistivity times λ is 12.4 × 10⁻¹⁶ Ω m² in the ab plane and 40.6 along c, with a harmonic mean of 16.2."]}, "run_times": {"this_property": ["r²SCAN single point with band energies (10 atoms, 294 k-points, bands at 60 k-points): 28 s on 4 vCPUs (AMD EPYC).", "r²SCAN single point with band energies, 6 runs (10 atoms, 294 k-points): from 12 s (bands at 324 k-points) to 29 s (bands at 840 k-points) on 16 vCPUs (AMD EPYC), summing to 2.1 min.", "BoltzTraP2, band interpolation and Boltzmann transport, 4 runs (10 atoms, 7 bands): from 4 s (60 irreducible k-points) to 7 s (840 irreducible k-points) on 4 vCPUs (AMD EPYC), summing to 19 s.", "Together these used 36 vCPU-minutes."]}}